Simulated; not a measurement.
{"formula": "AgMn3(H2AsO4)(AsO4)2", "space_group": "C2/c", "property": "electronic permittivity and Born charges", "method": {"name": "HSE06 perturbation theory, with the ions held, on the structure from r²SCAN+U (U = 1.7 eV on Mn), in its magnetic order and averaged over that order's domains", "program": "dft", "known_error": "In our tests of HSE06 on 15 magnetic insulators, beside four in which it gave no value or didn't finish, the electronic permittivity was typically 6% from the measured one, and no crystal's mean error was much over 10%, except in two compounds of Eu, whose values were 20 and 51% too high, but no tested crystal was molecular or hydrogen-bonded."}, "notes": ["The indices and the reflectance, at normal incidence, hold well below the gap and above the vibrations, and the polarisability is by Clausius and Mossotti's relation. A single permittivity is a mean over directions, and the single index and the reflectance follow from the mean electronic permittivity. The principal indices are listed lowest first, and the birefringence is their spread.", "Tensors have x along a and y in the plane of a and b, and a Born tensor is that of the atom at its site's listed position, with a row for each direction of the field. An element's sites are numbered in the structure's order.", "The structure's stability wasn't tested in HSE06.", "The remaining notes are on the crystal's structure and ground state.", "In our tests on oxides of divalent Mn or Ni, the gap in r²SCAN with a U was mostly too narrow, by up to 1.8 eV.", "r²SCAN+U can choose the wrong magnetic order, or give one to a crystal that really has none."], "caution": "The crystal's structure or ground state is in some doubt; see the notes after the results.", "values": {"electronic_permittivity": 3.28, "refractive_index": 1.81, "principal_refractive_indices": [1.797, 1.804, 1.829], "birefringence": 0.032, "reflectance_below_the_gap": 0.083, "electronic_polarisability_Å3_per_formula_unit": 25.7, "electronic_permittivity_tensor": [[3.25, 0, 0.01], [0, 3.35, 0], [0.01, 0, 3.24]], "born_charges_e": [{"site": "Ag", "mean": 1.33, "tensor": [[1.6, 0, 0.06], [0, 0.94, 0], [0.01, 0, 1.46]]}, {"site": "Mn1", "mean": 2.58, "tensor": [[2.91, 0, 0.04], [0, 2.27, 0], [0.07, 0, 2.55]]}, {"site": "Mn2", "mean": 2.5, "tensor": [[2.35, -0.05, -0.17], [0.17, 2.64, 0.03], [-0.12, 0.05, 2.51]]}, {"site": "H", "mean": 1.07, "tensor": [[0.27, 0.84, 0.15], [0.15, 2.61, 0.4], [0.03, 0.39, 0.32]]}, {"site": "As1", "mean": 3.72, "tensor": [[3.84, 0, 0.24], [0, 3.67, 0], [0.16, 0, 3.64]]}, {"site": "As2", "mean": 3.56, "tensor": [[3.41, 0.19, 0.01], [0.16, 3.67, 0.12], [0.08, 0.16, 3.6]]}, {"site": "O1", "mean": -1.74, "tensor": [[-1.51, 0.16, 0.06], [0.11, -1.51, 0.44], [0.11, 0.37, -2.2]]}, {"site": "O2", "mean": -1.79, "tensor": [[-1.8, -0.85, -0.29], [-0.42, -2.57, -0.24], [-0.27, -0.28, -1.0]]}, {"site": "O3", "mean": -1.89, "tensor": [[-2.24, 0.25, -0.36], [0.11, -2.31, 0.13], [-0.33, 0.1, -1.13]]}, {"site": "O4", "mean": -1.82, "tensor": [[-1.67, -0.37, -0.04], [-0.41, -2.35, -0.09], [-0.05, -0.08, -1.44]]}, {"site": "O5", "mean": -1.86, "tensor": [[-1.49, 0.03, 0.04], [0.03, -1.75, 0.43], [0.01, 0.42, -2.36]]}, {"site": "O6", "mean": -1.83, "tensor": [[-1.5, 0.09, 0.43], [0.05, -1.87, -0.55], [0.41, -0.54, -2.12]]}]}, "structure": {"cell": {"a": 12.411, "b": 12.693, "c": 6.916, "beta": 113.56}, "sites": [["Ag", "4e", 0, 0.0039, 0.25], ["Mn", "4e", 0, 0.712, 0.25], ["Mn", "8f", 0.1999, 0.1584, 0.6114], ["H", "8f", 0.1133, 0.4834, 0.2973], ["As", "4e", 0, 0.3183, 0.25], ["As", "8f", 0.2209, 0.1174, 0.1144], ["O", "8f", 0.0341, 0.247, 0.4697], ["O", "8f", 0.1145, 0.4002, 0.2692], ["O", "8f", 0.1357, 0.4093, 0.835], ["O", "8f", 0.1496, 0.0013, 0.0999], ["O", "8f", 0.1523, 0.1776, 0.8778], ["O", "8f", 0.2113, 0.1902, 0.311]], "relaxed_in": "r²SCAN+U (U = 1.7 eV on Mn)", "starting_structure": "a measured one from the Crystallography Open Database"}, "ground_state": {"method": "r²SCAN+U", "program": "dft", "energy_above_hull_meV_per_atom": 0, "magnetic_order": "antiferromagnetic", "kind_of_order_is_decided_in_this_method": false}, "notes_on_the_results": {"notes": ["The remaining notes are on the crystal's structure and ground state.", "The magnetic order is undecided, since the lowest states are too close to rank with confidence.", "The gap depends on the order: in r²SCAN+U and on the same k-points, another state, with a net moment of 5.0 μB per formula unit, has a gap that is 0.14 eV narrower."]}, "run_times": {"this_property": ["HSE06 single point (42 atoms, 12 k-points, spin-polarised): 3.9 min on 16 vCPUs (Intel Xeon).", "HSE06 DFPT permittivity and Born charges with their ground state (42 atoms, 12 k-points, further k-points of its own for the field's response, spin-polarised): 28 min on 32 vCPUs (Intel Xeon).", "Together these used 16 vCPU-hours."]}}